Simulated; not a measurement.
{"formula": "Ti2AuZn6", "space_group": "Cmmm", "property": "Mössbauer parameters", "of": {"nucleus": "197Au"}, "method": {"name": "r²SCAN", "program": "dft", "known_error": "Those of linear gold(I) were 11 to 38% too small, and those of square-planar gold(III) up to 1.9 mm/s off, most of all where the measured one is near zero. These runs use the DFT code's usual PAW data, as the ground state did."}, "notes": ["The hyperfine field rests on the calculated magnetic order, leaves out its orbital and dipolar parts, which can be as large, and isn't given as a value. It has hardly been tested at this nucleus, and may be several times off.", "Spin–orbit coupling is left out, which can move the gradients at and beside Au. In our tests it moved some heavy elements' by next to nothing, and Bi's in Bi₂Se₃ by over half.", "The gradients are those of the magnetic state, whose order, uneven filling of the orbitals or slight distortion can give a site a gradient or an asymmetry that the structure's symmetry forbids.", "The line was fitted to shifts from −1.47 to +2.45 mm/s, so one outside that range may be further off."], "caution": "The crystal's structure or ground state is in some doubt; see the notes after the results.", "structure": {"cell": {"a": 6.52, "b": 10.686, "c": 3.959}, "sites": [["Ti", "4i", 0, 0.2875, 0], ["Au", "2c", 0.5, 0, 0.5], ["Zn", "4g", 0.2075, 0, 0], ["Zn", "8q", 0.1881, 0.1453, 0.5]], "relaxed_in": "r²SCAN", "starting_structure": "a calculated one from the Alexandria database"}, "values": {"sites": {"Au": {"isomer_shift_mm_per_s": null, "quadrupole_splitting_mm_per_s": 0.81, "Vzz_1e21_V_per_m2": 7.63, "asymmetry": 0.16, "Vzz_axis": "along c", "contact_hyperfine_field_T": null}}}, "ground_state": {"method": "r²SCAN", "program": "dft", "energy_above_hull_meV_per_atom": 95, "magnetic_order": "antiferromagnetic", "kind_of_order_is_decided_in_this_method": false}, "notes_on_the_results": {"notes": ["The parameters are for atoms at rest. Velocities are for the γ ray of 77.3 keV. The splitting has the sign of eQVzz, for the ground level's tabulated quadrupole moment Q of +547 mb (Stone, IAEA, INDC(NDS)-0833, 2021).", "At Au the isomer shift comes out as +3.45 mm/s.", "At Au the calculation gives a contact hyperfine field of zero.", "By Löwdin's projections in the DFT code, Au's d orbitals hold 9.70 electrons, and dxy + dx²−y² − (dxz + dyz)/2 − dz² is −0.02, with z along the axis of Vzz. These counts move charge from anions to cations, so they compare only between sites with like neighbours, and to about 0.03 electron. A positive imbalance makes Vzz more positive, but uneven p orbitals, which aren't counted, often outweigh it.", "The isomer shift is against a source in Pt, from the density at the nucleus by a straight line that is fitted to the measured shifts of 12 sites. It misses those by nearly a fifth of their range, so the shift isn't given as a value.", "The remaining notes are on the crystal's structure and ground state.", "The magnetic order is undecided, since the lowest states are too close to rank with confidence. Only some starts reach its moments, and DFT often gives such a metal moments that the real one lacks, so this one's may not be real."]}, "run_times": {"this_property": ["r²SCAN single point with electric field gradients (18 atoms, 640 k-points, spin-polarised): 1.9 min on 16 vCPUs (Intel Xeon).", "r²SCAN single point with electric field gradients on a coarser k-mesh as a check (18 atoms, 384 k-points, spin-polarised): 2.5 min on 16 vCPUs (Intel Xeon).", "r²SCAN single point (18 atoms, 384 k-points, spin-polarised): 43 s on 16 vCPUs (AMD EPYC).", "Together these used 82 vCPU-minutes."]}}